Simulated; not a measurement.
{"formula": "La4O4S3", "space_group": "Amm2", "property": "orbital make-up of the electronic states", "method": {"name": "r²SCAN, with Löwdin's projections of the states", "program": "our DFT code", "known_error": "In our tests on 61 crystals, our DFT code and VASP agreed within 0.05 eV on a centre and 1 point on a share nine times in ten, but another choice of orbitals often changes a share by 10 to 60% of itself, and typically moves a centre by 0.1 eV, or by 0.3 for an early metal's d and 0.7 for a metal's p."}, "notes": ["Our DFT code projects the states on free atoms' orbitals, made orthogonal by Löwdin's method, and our own script averages over energy, so counts and shares are approximate.", "A shell's centre is the mean energy of the middle 80% of its filled states, over all its element's atoms, and its marks are the means around their 10% and 90% points. Its count includes its share of the bonds, so a formally empty shell has one too.", "What a shell has below the lowest energy that is counted, as in the 2s bands of N, O and F, is left out, so its count can be short.", "Energies are from the valence-band top, and states are counted down to −12 eV. A shell may have gaps between its marks, so its centre is a mean and needn't be a level. Weight in a distant band can pull a mark far out, and the centre too.", "The shares of the highest filled and the lowest empty state are means over any states that are degenerate with them. Those within 0.3 eV can differ, since a flatter band nearby can outweigh that state.", "The rest of the states lies in shells that aren't named, such as most elements' outer s, or in no orbital, as between the atoms. Most metals' empty p shells aren't projected on, so their neighbours' counts and shares take in part of that weight.", "The d shell of La is wide enough to take in part of the neighbours' states, so its weight in the filled states can be too high.", "The f shell of La is empty in the free atom, so its count is mixed in from other states, and its weight in the filled states depends much on the projection.", "r²SCAN puts the empty f levels of La too low, so their share of the lowest empty states can be too high.", "The remaining notes are on the crystal's structure and ground state.", "The gap in r²SCAN is typically 20 to 30% too narrow, by our tests."], "structure": {"cell": {"a": 8.478, "b": 4.038, "c": 12.91}, "sites": [["La", "2a", 0, 0, 0], ["La", "2b", 0.5, 0, 0.0188], ["La", "4c", 0.2349, 0, 0.6938], ["O", "2a", 0, 0, 0.5921], ["O", "2b", 0.5, 0, 0.6209], ["O", "4c", 0.2435, 0, 0.0922], ["S", "2a", 0, 0, 0.3158], ["S", "4c", 0.3732, 0, 0.3573]], "relaxed_in": "r²SCAN", "starting_structure": "a calculated one, made by putting other elements into a structure from the Materials Project or the Crystallography Open Database and relaxing it with the learned potential PET-OMat"}, "values": {"filled_shells": {"La 5d": {"electrons_per_atom": 1.3, "centre_eV": -2.57, "lower_mark_eV": -4.7, "upper_mark_eV": -1.0}, "La 4f": {"electrons_per_atom": 0.2, "centre_eV": -1.76, "lower_mark_eV": -2.9, "upper_mark_eV": -0.5}, "O 2p": {"electrons_per_atom": 4.7, "centre_eV": -2.29, "lower_mark_eV": -3.1, "upper_mark_eV": -1.3}, "S 3p": {"electrons_per_atom": 4.5, "centre_eV": -1.78, "lower_mark_eV": -4.0, "upper_mark_eV": -0.4}}, "shares_within_0.3_eV_of_the_valence_band_top_percent": {"S 3p": 82, "O 2p": 6, "La 5d": 6, "La 4f": 3, "the rest": 3}, "shares_within_0.3_eV_of_the_conduction_band_bottom_percent": {"S 3p": 59, "La 5d": 13, "La 4f": 9, "O 2p": 1, "the rest": 18}, "shares_of_the_highest_filled_state_percent": {"S 3p": 86, "La 5d": 6, "La 4f": 4, "O 2p": 3, "the rest": 1}, "shares_of_the_lowest_empty_state_percent": {"S 3p": 55, "La 5d": 14, "La 4f": 8, "O 2p": 1, "the rest": 22}}, "ground_state": {"method": "r²SCAN", "program": "our DFT code", "energy_above_hull_meV_per_atom": 1, "magnetic_order": "none"}, "run_times": {"this_property": ["Our DFT code, r²SCAN single point with density of states (11 atoms, 147 k-points, 1,575-point k-mesh for the density of states): 41 s on 16 vCPUs (AMD EPYC)."]}}